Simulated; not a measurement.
{"formula": "Cd4Te3S", "space_group": "Pmn2_1", "property": "self-trapping of a carrier as a small polaron", "of": {"carrier": "electron"}, "method": {"name": "r²SCAN+rVV10 supercell at one k-point, searched from several distortions in PBEsol, with the carrier's self-interaction avoided by taking its energy from an orbital of the distorted, neutral cell and its forces from a run with a twentieth of it", "program": "VASP 6.6.1, with our DFT code for the permittivities", "known_error": "In 34 cases in oxides and halides, of which only three were free holes, it agreed with measurement on whether a carrier traps itself."}, "notes": ["A starting distortion around a single atom was calculated for Cd, and for no other element.", "Only a few of the crystal's bonds and sites were distorted, so a trap elsewhere isn't ruled out.", "The values leave out spin–orbit coupling.", "The remaining notes are on the crystal's structure and ground state.", "The gap in r²SCAN+rVV10 is typically 20 to 30% too narrow, by our tests.", "With spin–orbit coupling a gap in r²SCAN+rVV10 is usually too narrow, so it needn't be nearer the real one than the gap without."], "caution": "The crystal's structure or ground state is in some doubt; see the notes after the results.", "values": {"trapping_energy_eV": 0.0}, "structure": {"cell": {"a": 8.967, "b": 7.758, "c": 7.35}, "sites": [["Cd", "2a", 0, 0.1373, 0], ["Cd", "2a", 0, 0.8262, 0.4629], ["Cd", "4b", 0.2339, 0.6756, 0.0019], ["Te", "2a", 0, 0.1593, 0.6167], ["Te", "4b", 0.248, 0.3298, 0.1184], ["S", "2a", 0, 0.8284, 0.1166]], "relaxed_in": "r²SCAN+rVV10", "starting_structure": "a calculated one from the Alexandria database"}, "ground_state": {"method": "r²SCAN+rVV10", "program": "our DFT code", "energy_above_hull_meV_per_atom": 14, "magnetic_order": "none"}, "notes_on_the_results": {"notes": ["The supercell has 48 atoms, and its images lie 10.7 Å apart. In that cell, at one mean-value k-point, away from Γ, VASP relaxed four starting distortions with PBEsol, in which none bound the electron, and then the likeliest of them with r²SCAN+rVV10. In r²SCAN+rVV10, at that k-point, the undistorted cell's lowest empty orbital is 62% on Cd, 26% on Te and 13% on S, counting only what lies within spheres about the atoms, which would miss much of it if it is s-like.", "No self-trapped electron was found. From the likeliest starting structure it spread too far to count as localised in both functionals, even when the forces that it exerts on the atoms were artificially increased. So the trapping energy is given as 0. A large polaron, wider than the cell, isn't ruled out.", "The remaining notes are on the crystal's structure and ground state.", "The ground state's band edges weren't searched for again with spin–orbit coupling, so its gap with that may be too wide."]}, "run_times": {"this_property": ["Our DFT code, r²SCAN single point, 2 runs (16 atoms): 22 s (3×3×3 k-mesh) and 55 s (96 k-points) on 4 vCPUs (AMD EPYC).", "Our DFT code, r²SCAN single point with band energies (16 atoms, 3×3×3 k-mesh, bands at 57 k-points): 32 s on 16 vCPUs (AMD EPYC).", "Our DFT code, r²SCAN single point with band energies (16 atoms, 3×3×3 k-mesh, bands at 4 k-points): 27 s on 4 vCPUs (AMD EPYC).", "Our DFT code, r²SCAN DFPT Γ-point phonons, permittivity and Born charges with their ground state (16 atoms, 54 k-points, 250-point k-mesh for the density and further k-points of its own for the field's response): 7.2 min on 16 vCPUs (AMD EPYC).", "pydefect, finite-size charge corrections: 2 s on 4 vCPUs (Intel Xeon)."]}}